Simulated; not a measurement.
{"formula": "CaMgSi", "space_group": "F-43m", "property": "effective masses", "method": {"name": "r²SCAN without spin–orbit coupling or phonons, as the bare bands' conductivity masses, averaged over each edge's carriers at 300 K", "program": "The DFT code and BoltzTraP2 26.3.1", "known_error": "In our tests against HSE06 with spin–orbit coupling, r²SCAN's mean masses were 8% off for the electrons of 12 semiconductors and 13% off for the holes of nine, which were mostly too light."}, "notes": ["The distance to the next band is the least at one k-point, among the states within 0.1 eV of the edge.", "Coordinates of k are in the reciprocal axes of the conventional cell."], "structure": {"cell": {"a": 6.736}, "sites": [["Ca", "4a", 0, 0, 0], ["Mg", "4b", 0.5, 0.5, 0.5], ["Si", "4c", 0.25, 0.25, 0.25]], "relaxed_in": "r²SCAN", "starting_structure": "a calculated one from the Open Quantum Materials Database"}, "values": {"electron_mass_mₑ": 0.39, "electron_density_of_states_mass_mₑ": 0.96, "effective_density_of_conduction_states_at_300_K_per_cm3": 2.4e+19, "conduction_bottom_at": "X", "distance_to_the_next_conduction_band_eV": 1.55, "hole_mass_mₑ": 1.3, "hole_density_of_states_mass_mₑ": 8.3, "effective_density_of_valence_states_at_300_K_per_cm3": 6e+20, "valence_top_at": "near k = (0.22, 0.22, 0)", "distance_to_the_next_valence_band_eV": 0.0}, "ground_state": {"method": "r²SCAN", "program": "dft", "energy_above_hull_meV_per_atom": 91, "magnetic_order": "none"}, "notes_on_the_results": {"notes": ["The remaining notes are on the crystal's structure and ground state.", "The crystal lies 91 meV per atom above another structure of this formula, a measured one (COD 4000954) in space group Pnma.", "At its size, the gap in r²SCAN is typically 20 to 40% too narrow, by our tests, and can be under half the real one."]}, "run_times": {"this_property": ["r²SCAN single point with band energies, 7 runs (3 atoms, 7×7×7 k-mesh): from 4 s (bands at 1 k-point) to 15 s (bands at 247 k-points) on 4 vCPUs (Intel Xeon), summing to 57 s.", "BoltzTraP2, band interpolation and Boltzmann transport (3 atoms, 4 bands, 661 irreducible k-points): 31 s on 4 vCPUs (AMD EPYC).", "Together these used 5.9 vCPU-minutes."]}}